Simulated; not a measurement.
{"property": "XPS core-level shifts at a defect", "host": "monoclinic ZrO₂", "formula": "ZrO2", "space_group": "P2_1/c", "defect": "La on a site of Zr next to a vacancy of O", "symbol": "La_Zr–v_O(+1)", "charge": 1, "series": ["Core-level shifts of the host's atoms around a guest on a site of Zr next to a vacancy of O in monoclinic ZrO₂"], "method": "Every value is calculated by DFT, and not measured, in the plane-wave PAW program VASP 6.6.1. The cell has 144 sites, on a lattice from r²SCAN in our DFT code, with one mean-value k-point, a cutoff of 410 eV and the PAW files La, O and Zr_sv. The start is the lowest state of this charge in an earlier search of many sites, shapes and spins, in r²SCAN and HSE06. Its relaxation is in the meta-GGA r²SCAN, as a closed shell. That state's bonds, charges and core levels are used to choose at most three atoms, within 5.5 Å of the defect. On that structure, r²SCAN, the screened hybrid HSE06 and the GGA PBEsol give each one's binding energy as the difference of two total energies (ΔSCF), without and with a whole core hole. Its electron leaves the cell, the valence electrons relax, and the atoms and the other core electrons are held. The hole has no spin, and there is no spin–orbit coupling. Such an energy holds a constant of the PAW file, so only its shift is given, from a reference in the same supercell. Our own code aligns each cell with the perfect one by its far atoms' core levels, and takes out the potential of a charged defect's images, as Kumagai and Oba's point charges (Phys. Rev. B 89, 195205) in the crystal's calculated static permittivity. Bader charges are from critic2, with the smooth valence density summed in the whole density's basins, so they can differ from all-electron ones. The warm-ups start from neutral atoms' density, which in a charged cell draws a harmless warning from VASP's mixer (BRMIX).", "definitions": "A positive shift is to a higher binding energy. It's that between two peaks of one sample, with one Fermi level, in the limit of few defects. A defect that moves the Fermi level also moves all the peaks together, which isn't counted. A charged defect's own potential is counted, with no screening by free carriers or by a nearby defect of the other sign. The initial-state part is from the Kohn–Sham core level in the ground state, and the screening part is the rest, which is negative where the electrons screen the hole better than at the reference. The final state is the one that an SCF with a closed shell reached, and there are no satellites, widths or intensities. Few atoms lie beside a dilute defect, so a shift doesn't show that its peak could be seen. A small v is a vacancy.", "lab_check": "This method missed its lab check, whose mark was a mean miss of 25%. On 36 shifts of a host's atom with one or two known bonds changed, r²SCAN's mean miss was 0.63 eV, or 56% of the measured shifts' mean size (59% in HSE06 and 52% in PBEsol). Of the 34 that were measured at 0.3 eV or more, it gave 33 the right sign and 1 almost no shift, but it gave the smaller shift of Si–H in silicon the wrong sign. All are lines of O, C, Si, Ge or As, so no metal's line was checked, and none was measured at a lone defect in a bulk crystal. They are of the same bond at a surface, at an interface or in a film, where its strain, screening and charge differ. Our shift was too large in 13 of the 14 where our defect was charged (mostly O–H), and too small in 15 of the 22 where it was neutral. On 6 shifts between two forms of a guest, mostly in heavily doped or implanted samples, r²SCAN's mean miss was 2.55 eV (89%), with every sign right. Most of that miss is from two shifts in SiO₂ between forms of opposite charge, which it made about 2.5 times too large.", "known_error": "In our tests in r²SCAN, a cell about twice as large moved 35 shifts at 16 charged defects by a mean 0.02 eV (1.5% of their mean size) and at most 0.08, and 12 shifts at 6 neutral ones by a mean 0.04 eV (6%) and at most 0.15, at a deep defect in silicon. A cutoff of 600 eV with harder PAW files for the light elements moved 20 shifts by a mean 0.01 eV (0.7%). Like atoms' core levels in the perfect cells differ by up to 0.04 eV, and mostly by under 0.01, so a shift of under 0.1 eV means little. Searching 61 defects again, with three times the random moves, found a lower state at 7 of their 183 stable charges (4%).", "notes": ["La's own line isn't given, as charge that falls into its 4f shell splits that line."], "lines": [{"line": "O 1s", "atom": "O3", "which": "the O whose bonds the defect changes most, or one of several such, which is on or near a site of its own, 2.2 Å from the nearest part of the defect", "neighbours_in_r²SCAN": "2 Zr at 2.00 to 2.11 Å and 1 La at 2.23 Å", "Bader_charge_in_r²SCAN_e": -1.29, "against": "the line of O on the same kind of site in the perfect crystal", "shift_eV": {"r²SCAN": -0.15, "HSE06": -0.17, "PBEsol": -0.13}, "shift_from_the_mean_line_of_all_its_sites_eV": {"r²SCAN": -0.38, "HSE06": -0.42, "PBEsol": -0.36}, "agreement_between_methods": "The three methods agree on the sign. They span 0.04 eV, or 27% of their mean size.", "parts_in_r²SCAN_eV": {"initial_state": -0.18, "screening": 0.03}, "alignment_and_images_included_in_r²SCAN_eV": 0.19, "reference_sites_in_r²SCAN": [{"share": 0.5, "neighbours": "4 Zr at 2.15 to 2.27 Å", "Bader_charge_e": -1.36, "shift_from_the_mean_eV": 0.22}, {"is_this_atom's": true, "share": 0.5, "neighbours": "3 Zr at 2.05 to 2.16 Å", "Bader_charge_e": -1.3, "shift_from_the_mean_eV": -0.22}]}, {"line": "Zr 3d", "atom": "Zr5", "which": "the Zr whose bonds the defect changes most, or one of several such, which is on or near a site of its own, 2.3 Å from the nearest part of the defect", "neighbours_in_r²SCAN": "6 O at 2.04 to 2.16 Å", "Bader_charge_in_r²SCAN_e": 2.61, "against": "the line of Zr in the perfect crystal", "shift_eV": {"r²SCAN": 0.36, "HSE06": 0.4, "PBEsol": 0.34}, "agreement_between_methods": "The three methods agree on the sign. They span 0.06 eV, or 16% of their mean size.", "parts_in_r²SCAN_eV": {"initial_state": 0.34, "screening": 0.02}, "alignment_and_images_included_in_r²SCAN_eV": 0.18, "reference_sites_in_r²SCAN": [{"neighbours": "7 O at 2.05 to 2.27 Å", "Bader_charge_e": 2.66}]}, {"line": "O 1s", "atom": "O2", "which": "of the O at and around the defect, the one with the largest initial-state shift, which is on or near a site of its own, 2.2 Å from the nearest part of the defect", "neighbours_in_r²SCAN": "4 Zr at 2.12 to 2.41 Å", "Bader_charge_in_r²SCAN_e": -1.39, "against": "the line of O on the same kind of site in the perfect crystal", "shift_eV": {"r²SCAN": 0.66, "HSE06": 0.68, "PBEsol": 0.59}, "shift_from_the_mean_line_of_all_its_sites_eV": {"r²SCAN": 0.88, "HSE06": 0.93, "PBEsol": 0.82}, "agreement_between_methods": "The three methods agree on the sign. They span 0.09 eV, or 14% of their mean size.", "parts_in_r²SCAN_eV": {"initial_state": 0.71, "screening": -0.05}, "alignment_and_images_included_in_r²SCAN_eV": 0.19, "reference_sites_in_r²SCAN": [{"is_this_atom's": true, "share": 0.5, "neighbours": "4 Zr at 2.15 to 2.27 Å", "Bader_charge_e": -1.36, "shift_from_the_mean_eV": 0.22}, {"share": 0.5, "neighbours": "3 Zr at 2.05 to 2.16 Å", "Bader_charge_e": -1.3, "shift_from_the_mean_eV": -0.22}]}], "structure_in_r²SCAN": {"shape": "One La lies on a 7-fold site of Zr, with 7 O at 2.23 to 2.96 Å. A 3-fold site of O is empty, 1.83 Å from the La. The empty site of O is of kind 2 of 2, which has 3 Zr at 2.05 to 2.16 Å in the perfect crystal.", "largest_force_eV_per_Å": 0.03, "triplet_above_the_closed_shell_at_this_structure_and_k_point_eV": 3.99, "nearest_and_most_shifted_atoms": {"columns": "atom, x, y and z (Å from the defect's middle), Bader charge (e), and initial-state shift (eV; O 1s and Zr 3d) from its own site in the perfect crystal, or for one of the defect's own atoms from its reference", "rows": ["La1 0.770 -0.457 0.187 +2.13 –", "O2 -2.750 0.889 -0.983 -1.39 +0.71", "O3 -0.301 -2.286 0.867 -1.29 -0.18", "O4 1.797 0.994 1.626 -1.33 +0.00", "Zr5 -2.079 2.154 0.612 +2.61 +0.34", "O6 -1.008 0.995 2.054 -1.35 +0.55", "O7 0.084 -1.300 -1.922 -1.30 +0.09", "Zr8 -1.606 -0.305 -2.308 +2.60 +0.06", "O9 2.138 1.041 -1.145 -1.34 +0.01", "O10 2.103 -1.706 1.805 -1.34 -0.06", "O11 2.533 -1.767 -0.944 -1.35 -0.13", "O12 -0.360 1.305 -2.706 -1.32 +0.25", "O13 -0.196 2.938 0.698 -1.32 +0.42", "O14 -2.575 -1.769 -0.917 -1.37 +0.22", "O15 -3.543 0.883 1.556 -1.36 +0.23", "Zr16 0.502 -2.842 2.740 +2.66 -0.02", "O17 -2.694 0.838 -3.763 -1.36 +0.33", "Zr18 -3.759 2.438 -2.526 +2.65 +0.39", "O19 -3.052 3.538 1.756 -1.34 +0.63", "O20 -2.238 -1.724 -3.608 -1.34 +0.43"]}, "primitive_cell_Å": ["5.1534 0.0000 -0.0098", "0.0000 5.2249 0.0000", "-0.8617 0.0000 5.2606"], "supercell_matrix": [[-1, -2, -1], [1, -2, 1], [-2, 1, 1]], "nearest_image_Å": 12.5}, "run_times": ["r²SCAN relaxation in VASP, with core levels and a triplet's single point (143 atoms): 1,244 s on 16 vCPUs (AMD EPYC).", "r²SCAN relaxation of the perfect cell in VASP, with core levels and Bader charges (144 atoms): 405 s on 16 vCPUs (AMD EPYC).", "r²SCAN single point in VASP, and its Bader charges in critic2, 2 runs (143 to 144 atoms): 222 to 312 s each on 16 vCPUs (AMD EPYC, Intel Xeon).", "r²SCAN single points without a core hole and with each, in VASP, from a semilocal warm-up, 3 runs (143 to 144 atoms): 577 to 982 s each on 16 vCPUs (AMD EPYC, Intel Xeon).", "HSE06 single point without a core hole, in VASP, from a semilocal warm-up, 2 runs (143 to 144 atoms): 1,351 to 1,468 s each on 16 vCPUs (AMD EPYC).", "HSE06 single point with a core hole, in VASP, from a semilocal warm-up, 6 runs (143 to 144 atoms): 1,145 to 1,515 s each on 16 vCPUs (AMD EPYC).", "PBEsol single points without a core hole and with each, in VASP, from a semilocal warm-up, 3 runs (143 to 144 atoms): 239 to 566 s each on 16 vCPUs (AMD EPYC, Intel Xeon).", "PBEsol single point without a core hole, in VASP, from a semilocal warm-up (144 atoms): 140 s on 16 vCPUs (AMD EPYC)."]}